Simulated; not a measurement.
{"formula": "CaLaIr4Si4", "space_group": "P4/mmm", "property": "Bader charges", "method": {"name": "r²SCAN, with Bader's analysis of the density", "program": "our DFT code", "known_error": "In our tests on over 100 crystals, our DFT code's and VASP's mean charges of an element differed by 0.01 e in the median, and by about 0.3 e at most, in perchlorates, where our DFT code's match a calculation with all the electrons."}, "notes": ["A Bader charge is not an oxidation state: in a salt it's usually smaller, and in an alloy it also counts how the atoms share the space.", "Our own script averages the atoms' charges, and gives any maximum of the density on a bond between two like atoms of a non-metal or metalloid to those atoms.", "Electrons between the atoms, as in an electride, count as an atom's unless the density has a maximum there.", "The values leave out spin–orbit coupling."], "structure": {"cell": {"a": 4.109, "c": 10.166}, "sites": [["Ca", "1a", 0, 0, 0], ["La", "1d", 0.5, 0.5, 0.5], ["Ir", "4i", 0, 0.5, 0.2454], ["Si", "2g", 0, 0, 0.3659], ["Si", "2h", 0.5, 0.5, 0.1218]], "relaxed_in": "r²SCAN", "starting_structure": "a calculated one, made by putting other elements into a structure from the Materials Project or the Crystallography Open Database and relaxing it with the learned potential PET-OMat"}, "values": {"mean_charges_e": {"Ca": 1.41, "La": 1.58, "Ir": -1.52, "Si": 0.77}, "mean_basin_volumes_Å3": {"Ca": 12.5, "La": 19.8, "Ir": 22.1, "Si": 12.8}}, "ground_state": {"method": "r²SCAN", "program": "our DFT code", "energy_above_hull_meV_per_atom": 4, "magnetic_order": "none"}, "run_times": {"this_property": ["Our DFT code, r²SCAN single point with Bader charges (10 atoms, 576 k-points): 64 s on 4 vCPUs (AMD EPYC)."]}}